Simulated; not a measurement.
{"property": "capture of carriers at a defect's level", "host": "α-quartz SiO₂", "formula": "SiO2", "space_group": "P3_221", "defect": "S on a site of O next to Sn on a site of Si", "symbol": "S_O–Sn_Si", "level": "(+1/0)", "series": ["Capture at the levels of S_O–Sn_Si in α-quartz SiO₂", "Capture at the (+1/0) level of S_O in α-quartz SiO₂, alone and with a neighbouring defect", "Capture at the (+1/0) level of Sn_Si in α-quartz SiO₂, alone and with a neighbouring defect"], "method": "Every value is calculated by DFT, and not measured, in our plane-wave PAW DFT code. Each is under its method's name: the screened hybrid HSE06; DD-r²SCAN, which is r²SCAN with a share of 1/ε∞ = 0.417 of unscreened exact exchange; the middle-range hybrid HISS; or plain r²SCAN, whose gap is too narrow. The cell has 144 sites, on r²SCAN's lattice, with one mean-value k-point and smooth cutoffs centred on 510 eV (HSE06 and HISS) and 540 eV (DD-r²SCAN and r²SCAN). Each charge's start came from a search of many sites, shapes and spins in r²SCAN and HSE06, on an earlier build. HSE06 relaxed those starts. To find two states that a downhill path joins, one charge's structure is then given the other charge and relaxed. Each method relaxed both states at those spins, and followed each along the line through the minima, with closed shells kept unpolarised. Lower electronic states were searched for at both minima's structures, and not at the other points. The points take a looser SCF tolerance than the default, which moved a test's energy by under 0.2 meV. Where the carrier leaves its orbital on the defect, the difference of the two curves is extended as a straight line. Levels have Kumagai and Oba's correction (Phys. Rev. B 89, 195205), and count from that method's own band edges. The ions beyond the cell are added, as a second vibration that a point charge displaces, to the relaxation energies, Huang–Rhys factors, light, barriers and cross-sections. Cross-sections follow Alkauskas, Yan and Van de Walle (Phys. Rev. B 90, 075202), on each method's anharmonic curves. All take HSE06's electron–phonon coupling with the bands within 26 meV of the edge, uncorrected for the cell's charge, and a point charge's Sommerfeld factor at HSE06's harmonic mean mass. That analysis is by our own code. There is no spin–orbit coupling, dispersion term, vibrational entropy or narrowing of the gap by vibrations.", "lab_check": {"result": "This kind missed most of the marks that were set before it was compared with measurements. Only its levels passed. The figures are HSE06's, mostly for Si, Ge and GaN, and no gate oxide or silicon nitride was checked.", "levels": "Passed in HSE06 and DD-r²SCAN, and missed in the other two. 55 of 57 were found, and missed by 0.13 eV on average (10% of the gap), and by up to 0.67. DD-r²SCAN's missed by 0.13, HISS's by 0.18 and r²SCAN's by 0.28. Differences within a host missed by 0.14 eV, which is 90% of their mean size, though those over 0.2 eV had the right sign in 93% of pairs. The only three in oxides (Ga₂O₃ and ZnO) were all about 0.4 eV too shallow (34 to 71% of their depth). HSE06's gaps of GaN and AlN are 8% too narrow, and the other hybrids' 5 to 16% too wide. Oxides' gaps may be further off.", "relaxation_energies": "Missed. 20 were too large by 0.17 eV on average (53% of the measured mean), as an offset and not a factor, and the other hybrids' were larger still. In GaN about 0.07 eV of that comes from how the measured ones are defined. Changes within a host were good to 28%, and those over 0.1 eV had the right sign in 96% of pairs. Ten phonon energies were 37% too low, largely as they leave out the ions beyond the cell.", "light": "Missed. All 16 energies were too low, by 0.45 eV on average (17%; DD-r²SCAN's missed by 12% and HISS's by 11%) and by up to 1.3 in ZnO, though changes over 0.2 eV within a host all had the right sign. Ten widths in GaN were within 11% on average, but their order was unreliable.", "cross_sections": "Missed badly. 30 of 44 got a value. The 16 that release under three times their relaxation energy were off by a median factor of 10, and by up to 10⁵. The other 14 were off by a median factor of about 6,000, and by up to 10¹⁰ or more, nearly all too low, as were all 7 at attractive centres.", "barriers": "Missed. The cross-sections' own had a value for only 11, which missed by 0.02 eV on average, or as much as their size. Of the 16 classical barriers on the curves, 8 were under 0.1 eV, and the rest were 0.12 to 2.3 eV. So a high barrier or a small cross-section here doesn't show that the real capture is slow."}, "known_error": "A random sample, of 69 levels of 25 defects, was repeated in HSE06 in a cell about twice as large, at one k-point. In gaps over 2 eV the levels moved by 0.3% of the gap on average, the relaxation energies by 1.5% of their mean and the barriers by 5% of theirs. In narrower gaps those were 1.3%, 7% and 27%, the last mostly in a few cases. Cross-sections typically moved under twofold, but at worst by over 10⁵ (in Ge). By the later, fuller set of those repeats, about one in nine distances between the minima, and one in seven Huang–Rhys factors, moved by 10% or more. Searching 26 crossings in all coordinates changed their barriers by about 20% of their mean, and lowered 5 by over 0.1 eV. In a small cell, VASP's HSE06 repeated 172 sums of the two relaxation energies to 0.3% of their mean in the wider gaps, and to 0.5% in the narrower. In one more it ended in another electronic state, and was 55% higher. A barrier that rests on an extended curve is rough. Searching 61 defects again, with three times the random moves, found a lower state at 7 of their 183 stable charges (4%).", "definitions": "Q is the mass-weighted distance along the straight line from the higher charge's minimum (x = 0) to the lower's (x = 1). A charge's relaxation energy is its energy at the other's structure above its own minimum. Its phonon energy is from the cell's curvature along Q about that minimum, and its Huang–Rhys factor counts the phonons in its relaxation. A barrier on the curves is the least classical energy at which the two states meet, with the carrier at its band's edge. Tunnelling or a crossing off the line can make a real activation energy far lower, and a repulsive centre's field adds to it. Marcus's is (released − λ)²/4λ, for the mean relaxation energy λ, where the two are within twofold. A capture is inverted if it releases more than the final charge's relaxation energy. Light's energies are vertical ones, between the level and that band's edge. They're given where they lie in the gap and both charges keep the carrier on the defect, and don't show that it glows. A width is at half height, for a Gaussian. It takes one vibration along the line for all those in the cell, and so is narrower than they would give wherever soft and stiff ones both take part. A cross-section is for direct capture by many phonons alone, into one final structure, and is the coefficient over √(3kT/m), with the density-of-states mass. It leaves out capture through excited or hydrogen-like states, other vibrations, Auger capture and light, so a real one can be far larger. The carrier is taken to be in its band, though many oxides trap holes by themselves. A host's atom between the sites, with an empty site beside it, has sometimes just swung aside by about 1 Å, with its bonds whole. A small v is a vacancy.", "notes_with_values_in_HSE06_unless_they_name_another_method": ["Some of these results are doubtful; see the notes after them."], "band_gap_eV": {"HSE06": 7.82, "DD-r²SCAN": 10.58, "HISS": 8.97, "r²SCAN": 6.61}, "level_above_valence_band_eV": {"HSE06": 1.35, "DD-r²SCAN": 2.96, "HISS": 1.98, "r²SCAN": 0.61}, "distance_between_the_minima_u½Å": {"HSE06": 4.24, "DD-r²SCAN": 4.91, "HISS": 4.56, "r²SCAN": 4.27}, "longest_move_of_an_atom_Å": {"HSE06": 0.3, "DD-r²SCAN": 0.35, "HISS": 0.32, "r²SCAN": 0.3}, "part_of_each_relaxation_energy_from_ions_beyond_the_cell_eV": 0.33, "states": [{"charge": 1, "net_spin_μB": 1, "structure_in_HSE06": "One S lies 0.69 Å from a 2-fold site of O, with 1 Si at 2.17 Å and 1 Sn at 2.45 Å. One Sn lies 0.47 Å from a 4-fold site of Si, with 3 O at 1.88 to 1.91 Å and 1 S at 2.45 Å. Those two atoms are 2.45 Å apart.", "relaxation_is_a_rough_one_from_an_extended_curve_in": "r²SCAN", "relaxation_energy_eV": {"HSE06": 1.03, "DD-r²SCAN": 1.16, "HISS": 1.13, "r²SCAN": 0.88}, "phonon_energy_meV": {"HSE06": 18, "DD-r²SCAN": 16, "HISS": 17, "r²SCAN": 16}, "Huang_Rhys_factor": {"HSE06": 42.0, "DD-r²SCAN": 53.0, "HISS": 49.0, "r²SCAN": 36.0}}, {"charge": 0, "net_spin_μB": 0, "structure_in_HSE06": "One S lies 0.75 Å from a 2-fold site of O, with 1 Si at 2.07 Å and 1 Sn at 2.30 Å. One Sn lies on a 4-fold site of Si, with 3 O at 1.90 to 1.92 Å and 1 S at 2.30 Å. Those two atoms are 2.30 Å apart.", "relaxation_energy_eV": {"HSE06": 1.2, "DD-r²SCAN": 1.33, "HISS": 1.29, "r²SCAN": 1.13}, "phonon_energy_meV": {"HSE06": 22, "DD-r²SCAN": 20, "HISS": 22, "r²SCAN": 21}, "Huang_Rhys_factor": {"HSE06": 43.0, "DD-r²SCAN": 51.0, "HISS": 47.0, "r²SCAN": 41.0}}], "electron_capture": {"reaction": "S_O–Sn_Si(+1) + e⁻ → S_O–Sn_Si(0)", "centre": "attractive", "energy_released_eV": {"HSE06": 6.47, "DD-r²SCAN": 7.62, "HISS": 7.0, "r²SCAN": 6.0}, "barrier_on_the_curves_eV": {"HSE06": "over 2.5", "DD-r²SCAN": "over 2.5", "HISS": "over 2.5", "r²SCAN": "over 2.5"}, "Marcus's_barrier_eV": {"HSE06": "over 2.5", "DD-r²SCAN": "over 2.5", "HISS": "over 2.5", "r²SCAN": "over 2.5"}, "emitted_light_eV": {"HSE06": 5.26, "DD-r²SCAN": 6.29, "HISS": 5.7, "r²SCAN": 4.86}, "its_width_at_0_K_eV": {"HSE06": 0.57, "DD-r²SCAN": 0.57, "HISS": 0.57, "r²SCAN": 0.56}, "absorbed_light_that_frees_the_carrier_eV": {"HSE06": 7.49, "DD-r²SCAN": 8.78, "HISS": 8.13}, "doubts_on_the_cross_section": "In HSE06 the capture releases over three times its relaxation energy, where one vibration gives far too little, and other routes usually take over. An attractive centre often captures much faster through its hydrogen-like states.", "direct_multiphonon_cross_section_at_300_K_cm²": {"HSE06": "under 1e-24", "DD-r²SCAN": "under 1e-24", "HISS": "under 1e-24", "r²SCAN": "under 1e-24"}, "in_HSE06": {"coupling_eV_per_u½Å": 0.0087, "coupling_taken_at": "S_O–Sn_Si(0)", "Sommerfeld_factor_at_300_K": 25.0}}, "hole_capture": {"reaction": "S_O–Sn_Si(0) + h⁺ → S_O–Sn_Si(+1)", "centre": "neutral", "energy_released_eV": {"HSE06": 1.35, "DD-r²SCAN": 2.96, "HISS": 1.98, "r²SCAN": 0.61}, "barrier_rests_on_an_extended_curve_in": "r²SCAN", "barrier_on_the_curves_eV": {"HSE06": 0.03, "r²SCAN": 0.02}, "Marcus's_barrier_eV": {"HSE06": 0.01, "DD-r²SCAN": 0.59, "HISS": 0.12, "r²SCAN": 0.04}, "emitted_light_eV": {"HSE06": 0.33, "DD-r²SCAN": 1.8, "HISS": 0.85}, "its_width_at_0_K_eV": {"DD-r²SCAN": 0.55, "HISS": 0.55}, "absorbed_light_that_frees_the_carrier_eV": {"HSE06": 2.56, "DD-r²SCAN": 4.29, "HISS": 3.27, "r²SCAN": 1.74}, "doubts_on_the_cross_section": "With the coupling at S_O–Sn_Si(0) instead, HSE06 gives 8.9e-18 cm².", "direct_multiphonon_cross_section_at_300_K_cm²": {"HSE06": 2.2e-15, "DD-r²SCAN": 3.9e-21, "HISS": 1.1e-16, "r²SCAN": 2.7e-15}, "its_range_among_the_hybrids_in_decades": 5.8, "in_HSE06": {"coupling_eV_per_u½Å": 0.0074, "coupling_taken_at": "S_O–Sn_Si(+1)", "Sommerfeld_factor_at_300_K": 1.0, "coefficient_at_300_K_cm³_per_s": 1.3e-08, "cross_section_cm²": {"150 K": 2.8e-15, "450 K": 2e-15}, "its_activation_energy_near_300_K_eV": -0.01}}, "agreement_between_methods": {"the_level_lies": {"in the gap's lower half": "HSE06, DD-r²SCAN, HISS and r²SCAN"}, "the_lower_barrier_on_the_curves_is": {"the hole's": "HSE06, DD-r²SCAN, HISS and r²SCAN"}, "the_electron's_capture_is": {"inverted": "HSE06, DD-r²SCAN, HISS and r²SCAN"}, "the_hole's_capture_is": {"inverted": "HSE06, DD-r²SCAN and HISS", "not inverted": "r²SCAN"}, "range_of_λ_among_the_hybrids_as_percent_of_its_mean": 11}, "atoms_in_HSE06": {"orbital_that_takes_the_carrier": "By Löwdin's projections at x = 0.5 and one k-point, which can make like atoms differ, it has 79% on S1 (mostly p), and 1% on the half of the atoms that is furthest from the defect.", "bonds_and_near_distances_that_change_most_Å_from_+1_to_0": ["S1–Sn1 2.450 → 2.297", "Si1–S1 2.171 → 2.075", "O2–Sn1 1.885 → 1.916", "Si2–O4 1.642 → 1.620", "O1–Sn1 1.882 → 1.904", "Si1–O5 1.579 → 1.601"], "columns": "atom | place at x = 0, in Å from the defect's middle | move to x = 1, in Å | moments at x = 0 and 1, in μB | Bader charges likewise", "nearest_atoms": ["S1 | 0.92 -0.18 0.79 | 0.06 -0.05 0.12 | 0.78 0.00 | -0.56 -1.10", "Sn1 | -0.92 0.18 -0.79 | 0.20 -0.12 0.18 | 0.02 0.00 | 2.45 2.37", "O1 | -1.89 -1.37 -1.23 | 0.03 0.03 0.01 | 0.00 0.00 | -1.44 -1.48", "O2 | -1.92 1.43 0.21 | 0.09 0.02 -0.10 | 0.01 0.00 | -1.46 -1.49", "O3 | 0.39 0.66 -2.09 | -0.15 0.02 -0.06 | 0.02 0.00 | -1.45 -1.50", "Si1 | 1.06 -2.28 1.34 | -0.03 0.02 0.00 | 0.03 0.00 | 3.26 3.25", "O4 | -2.43 1.75 -2.81 | -0.07 0.00 -0.07 | 0.00 0.00 | -1.67 -1.67", "O5 | -0.09 -2.51 2.40 | 0.00 -0.16 0.01 | 0.03 0.00 | -1.66 -1.68", "O6 | 0.40 0.69 3.63 | 0.05 0.10 0.13 | 0.03 0.00 | -1.66 -1.68", "Si2 | -3.95 2.04 -2.27 | -0.03 0.00 -0.01 | 0.00 0.00 | 3.34 3.35"]}, "curves_in_HSE06": {"columns": "x | Q in u½Å | the cell's energy in eV above its own minimum, of S_O–Sn_Si(+1) | of S_O–Sn_Si(0). Brackets mark a point that the curve leaves out, as one charge's electrons are changing their state there or before it, and a dash one that wasn't obtained.", "points": ["-1.80 | -7.62 | 2.628 | 6.237", "-1.36 | -5.78 | 1.426 | 4.455", "-0.92 | -3.92 | 0.621 | 2.988", "-0.46 | -1.94 | 0.145 | 1.763", "0.00 | 0.00 | 0.000 | 0.873", "0.25 | 1.06 | 0.042 | 0.509", "0.50 | 2.12 | 0.168 | 0.236", "0.75 | 3.18 | 0.383 | 0.062", "1.00 | 4.24 | 0.694 | 0.000", "1.38 | 5.86 | 1.358 | 0.161", "1.73 | 7.33 | (2.117) | 0.621", "2.07 | 8.79 | – | 1.416", "2.42 | 10.27 | – | 2.612"]}, "host_crystal": {"primitive_cell_Å": ["4.9192 0.0000 0.0000", "-2.4596 4.2602 0.0000", "0.0000 0.0000 5.4160"], "supercell_matrix": [[-2, 1, 0], [-2, -3, 0], [2, 1, 2]], "nearest_image_Å": 13, "means_over_directions_in_r²SCAN": {"optical_permittivity": 2.4, "static_permittivity": 4.5, "mean_longitudinal_optical_phonon_meV": 124}, "masses_of_one_band_and_valley_in_HSE06": {"electron": {"density_of_states": 0.49, "harmonic_mean": 0.49}, "hole": {"density_of_states": 4.2, "harmonic_mean": 3.0}}}, "notes_on_the_results": {"notes_with_values_in_HSE06_unless_they_name_another_method": ["A level that involves a strongly relaxed state can depend on the cell. "]}, "run_times": ["HSE06 relaxation and search for lower electronic states in our DFT code, 3 runs (144 atoms): 20 to 25 s each on one H100.", "HSE06 in our DFT code: both charges' relaxations, the points of both curves, and the searches for lower electronic states (144 atoms): 124 s on one H100.", "HSE06 relaxation of the perfect supercell, and band edges in the primitive cell, in our DFT code (144 atoms): 15 s on one H200.", "HSE06 electron–phonon couplings with the band edges in our DFT code (144 atoms): 146 s on one H100.", "DD-r²SCAN in our DFT code: both charges' relaxations, the points of both curves, and the searches for lower electronic states (144 atoms): 198 s on one H100.", "DD-r²SCAN relaxation of the perfect supercell, and band edges in the primitive cell, in our DFT code (144 atoms): 14 s on one H200.", "HISS in our DFT code: both charges' relaxations, the points of both curves, and the searches for lower electronic states (144 atoms): 176 s on one H100.", "HISS relaxation of the perfect supercell, and band edges in the primitive cell, in our DFT code (144 atoms): 24 s on one H200.", "r²SCAN in our DFT code: both charges' relaxations, the points of both curves, and the searches for lower electronic states (144 atoms): 459 s on 32 vCPUs (Intel Xeon 6975P-C).", "r²SCAN relaxation of the perfect supercell, and band edges in the primitive cell, in our DFT code (144 atoms): 10 s on 32 vCPUs (AMD EPYC)."]}